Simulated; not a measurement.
{"formula": "C14H14Cl2N2O4Pt", "space_group": "C2/c", "property": "relaxed structure and formation energy", "method": {"name": "r²SCAN+rVV10", "program": "dft", "known_error": "On molecular and organic crystals with hydrogen in our tests, none with a Hubbard U, it put 14 formation energies 0.1 eV per atom below their measured enthalpies, and made volumes 5% too small, on average. Its competing phases and elements may have used any of our builds. Put on one zero, their energies agreed within 0.13 meV per atom in nine of ten, but about one magnetic run in fifty ended in another state."}, "notes": ["A learned potential took the relaxation's first steps, and DFT finished it. No distortion of lower symmetry was looked for, except any that an order of spins or orbitals brings, so the crystal may be unstable against one.", "The values with spin–orbit coupling rest on a further run, with no atom moved. All the others leave it out.", "The hull is built from a list of measured and predicted phases of these elements, in the same method. Most of those were relaxed by a learned potential and then loosely by DFT, which in a few left the potential's cell as it was.", "In our tests the cohesive energies of 22 transition metals missed by 0.4 eV per atom on average, and a compound carries its elements' errors in proportion.", "The formation energy leaves out zero-point energy, which matters with so much hydrogen.", "The cohesive energy is relative to free atoms, and not to free molecules.", "An organic compound can lie far above the hull and still keep, since its bonds change only over high barriers.", "The groups are judged by their atoms' distances, and leave out bonds to metals.", "A label such as H1 counts that element's sites, in the structure's order.", "The formation energy is relative to N₂ molecules, H₂ molecules, fcc Pt, graphite, O₂ molecules and Cl₂ molecules.", "Our list of phases has no other structure of this formula, so none was compared.", "In a crystal of molecules, the gap in r²SCAN+rVV10 was typically 35 to 45% narrower than by G₀W₀ in our tests.", "With spin–orbit coupling a gap in r²SCAN+rVV10 is usually too narrow, so it needn't be nearer the real one than the gap without."], "caution": "Some of these results are doubtful; see the notes after them.", "values": {"formation_energy_eV_per_atom": -0.299, "energy_above_hull_meV_per_atom": 246, "cohesive_energy_eV_per_atom": 4.9, "band_gap_eV": 2.29, "gap_is_direct": false, "least_direct_gap_eV": 2.31, "density_g_per_cm3": 2.3, "volume_Å3_per_atom": 10.55, "magnetic_order": "none", "formation_energy_with_spin_orbit_eV_per_atom": -0.297, "band_gap_with_spin_orbit_eV": 2.03, "least_direct_gap_with_spin_orbit_eV": 2.07, "covalent_groups_of_non_metals_per_formula_unit": {"C7H7NO2": 2}, "dimensions_of_bonding": 0, "is_polar": false, "nearest_neighbours_Å": {"H–C": 1.08, "C–O": 1.22, "N–C": 1.35, "C–C": 1.38, "N–Pt": 2.01, "Pt–Cl": 2.31}, "neighbours": {"N": "2 C at 1.35 Å (120° apart) and 1 Pt at 2.01 Å", "H1, H2, H3, H4, H5, H6 and H7": "1 C at 1.08 to 1.09 Å", "Pt": "2 N at 2.01 Å (88° apart) and 2 Cl at 2.31 Å [PtN₂Cl₂ square]", "C1 and C4": "1 H at 1.08 Å, 1 N at 1.35 Å and 1 C at 1.38 Å (N–C–C 121 to 122°)", "C2 and C6": "1 H at 1.08 Å and 2 C at 1.38 to 1.39 Å (C–C–C 119°)", "C3": "3 C (2 at 1.39 and 1 at 1.49 Å)", "C5": "3 H at 1.09 Å and 1 O at 1.44 Å", "C7": "2 O at 1.22 and 1.32 Å (125° apart) and 1 C at 1.49 Å", "O1": "2 C at 1.32 and 1.44 Å (116° apart)", "O2": "1 C at 1.22 Å", "Cl": "1 Pt at 2.31 Å"}, "lowest_mixture_of_other_formulas": [{"formula": "C", "share_of_atoms": 0.365}, {"formula": "NH4Cl", "space_group": "P-43m", "share_of_atoms": 0.324, "formation_energy_eV_per_atom": -0.706, "structure_is_from": "the Materials Project"}, {"formula": "H2O", "space_group": "R-3", "share_of_atoms": 0.243, "formation_energy_eV_per_atom": -1.067, "structure_is_from": "the Materials Project"}, {"formula": "CO2", "space_group": "Pa-3", "share_of_atoms": 0.041, "formation_energy_eV_per_atom": -1.384, "structure_is_from": "the Materials Project"}, {"formula": "Pt", "share_of_atoms": 0.027}], "energy_above_that_mixture_meV_per_atom": 246}, "measured": ["Measured at 150 K: a = 13.056 Å, b = 8.203 Å, c = 15.312 Å and β = 97.47° (Moorcraft et al., Dalton Transactions, 2008; COD 7004767). The relaxed volume is 4.0% smaller. In the measured cell, the relaxed fractional coordinates put every atom but H within 0.19 Å of its measured place, and every H within 0.34 Å. A measured place of H is often rough, above all where it was found with X-rays, which hardly see H and put it too near the atom that it is bonded to.", "Measured: volume 10.99 Å³/atom (150 K, diffraction)."], "structure": {"cell": {"a": 13.097, "b": 8.126, "c": 14.761, "beta": 96.29}, "sites": [["N", "8f", 0.0663, 0.0473, 0.1824], ["H", "8f", 0.0185, 0.2637, 0.9885], ["H", "8f", 0.0531, 0.0397, 0.4211], ["H", "8f", 0.1349, 0.4036, 0.3434], ["H", "8f", 0.1701, 0.2825, 0.444], ["H", "8f", 0.1905, 0.0714, 0.2816], ["H", "8f", 0.2262, 0.2094, 0.8017], ["H", "8f", 0.2377, 0.0865, 0.5978], ["Pt", "4e", 0, 0.8694, 0.25], ["C", "8f", 0.0188, 0.0996, 0.102], ["C", "8f", 0.0589, 0.224, 0.0529], ["C", "8f", 0.1515, 0.2959, 0.0874], ["C", "8f", 0.1556, 0.1171, 0.2164], ["C", "8f", 0.1809, 0.3984, 0.4093], ["C", "8f", 0.2005, 0.2408, 0.1701], ["C", "8f", 0.1994, 0.4304, 0.0384], ["O", "8f", 0.1439, 0.4679, 0.9607], ["O", "8f", 0.2198, -0.0044, 0.4335], ["Cl", "8f", 0.0811, 0.3286, 0.6716]], "relaxed_in": "r²SCAN+rVV10", "before_relaxation": {"source": "a measured one from the Crystallography Open Database", "space_group": "C2/c", "cell": {"a": 13.056, "b": 8.203, "c": 15.312, "beta": 97.47}, "sites": [["N", "8f", 0.065, 0.0604, 0.183], ["H", "8f", 0.0264, 0.2551, 0.9973], ["H", "8f", 0.0424, 0.053, 0.4218], ["H", "8f", 0.1475, 0.4204, 0.349], ["H", "8f", 0.1739, 0.3076, 0.4342], ["H", "8f", 0.1838, 0.1092, 0.2755], ["H", "8f", 0.2414, 0.19, 0.8019], ["H", "8f", 0.2416, 0.0674, 0.593], ["Pt", "4e", 0, 0.8849, 0.25], ["C", "8f", 0.0196, 0.1058, 0.1024], ["C", "8f", 0.0599, 0.2259, 0.054], ["C", "8f", 0.1504, 0.3035, 0.0895], ["C", "8f", 0.1524, 0.1383, 0.2181], ["C", "8f", 0.1844, 0.415, 0.4089], ["C", "8f", 0.1967, 0.2584, 0.1727], ["C", "8f", 0.1988, 0.4347, 0.0403], ["O", "8f", 0.1456, 0.4608, 0.9623], ["O", "8f", 0.2224, 0.0038, 0.4309], ["Cl", "8f", 0.0777, 0.3092, 0.6726]]}}, "notes_on_the_results": {"notes": ["The strongest bonds, judged by their lengths, form separate PtC₁₄O₄N₂H₁₄Cl₂ groups, and the shortest contact between those is H–O at 2.20 Å. Between atoms other than H it is C–O at 3.22 Å.", "No moments survive from a start with parallel spins.", "The band gap is indirect, from the zone-boundary point k = (1, 0, 0) to the zone-boundary point k = (0.5, 0.5, 0). The least direct gap lies at the zone-boundary point k = (0.5, 0.5, 0). Here k is in the reciprocal axes of the conventional cell.", "Its band edges weren't searched for again with spin–orbit coupling, so its gap with that may be too wide."]}, "run_times": {"relaxation_and_ground_state": ["The learned potential PET-MAD, first guess at the structure, which DFT may not use (74 atoms): 32 s on 4 vCPUs (AMD EPYC).", "r²SCAN+rVV10 single point, 2 runs (74 atoms): 14 s (9 k-points) and 33 s (16 k-points, spin-polarised) on 16 vCPUs (Intel Xeon).", "r²SCAN+rVV10 relaxation, 2 runs (74 atoms): 37 s (50 k-points, 2 steps) and 90 s (16 k-points, 16 steps) on 16 vCPUs (Intel Xeon).", "r²SCAN+rVV10 single point with band energies, 3 runs (74 atoms, 18 k-points): from 32 s (bands at 30 k-points) to 77 s (bands at 59 k-points) on 16 vCPUs (Intel Xeon), summing to 2.6 min.", "r²SCAN+rVV10+SOC single point with band energies (74 atoms, 9 k-points, bands at 10 k-points): 21 s on 16 vCPUs (AMD EPYC).", "Together these used 95 vCPU-minutes."]}}